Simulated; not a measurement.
{"formula": "NbV5(PO4)6", "space_group": "P1", "property": "Bader charges", "method": {"name": "r²SCAN+U (U = 1 eV on V), with Bader's analysis of the density", "program": "our DFT code", "known_error": "In our tests on over 100 crystals, our DFT code's and VASP's mean charges of an element differed by 0.01 e in the median, and by about 0.3 e at most, in perchlorates, where our DFT code's match a calculation with all the electrons."}, "notes": ["Sites are numbered by element in the order of the structure's list, and are given only where an element's atoms differ by 0.05 e or more.", "A Bader charge is not an oxidation state: in a salt it's usually smaller, and in an alloy it also counts how the atoms share the space.", "Our own script averages the atoms' charges, and gives any maximum of the density on a bond between two like atoms of a non-metal or metalloid to those atoms.", "The remaining notes are on the crystal's structure and ground state.", "In our tests on oxides, the gap in r²SCAN with a U missed measured ones by 0.5 eV on average, and was about as often too wide as too narrow.", "r²SCAN+U can choose the wrong magnetic order, or give one to a crystal that really has none.", "With a U, an order of the d orbitals can distort a crystal far more than it really does."], "caution": "The crystal's structure or ground state is in some doubt; see the notes after the results.", "structure": {"cell": {"a": 8.506, "b": 8.519, "c": 8.565, "alpha": 60.5, "beta": 60.68, "gamma": 60.69}, "sites": [["Nb", "1a", 0, 0, 0], ["V", "1a", 0.1444, 0.1447, 0.1454], ["V", "1a", 0.2839, 0.2876, 0.2855], ["V", "1a", 0.5007, 0.5034, 0.5041], ["V", "1a", 0.6437, 0.6443, 0.645], ["V", "1a", 0.7849, 0.7817, 0.785], ["P", "1a", 0.1023, 0.6807, 0.3968], ["P", "1a", 0.1865, 0.5944, 0.8907], ["P", "1a", 0.3977, 0.1036, 0.6822], ["P", "1a", 0.5931, 0.8906, 0.1877], ["P", "1a", 0.6807, 0.3965, 0.1041], ["P", "1a", 0.8901, 0.1865, 0.5951], ["O", "1a", 0.0304, 0.6409, 0.8234], ["O", "1a", 0.0523, 0.2046, 0.4032], ["O", "1a", 0.0811, 0.8826, 0.2336], ["O", "1a", 0.1333, 0.7571, 0.963], ["O", "1a", 0.1442, 0.533, 0.3202], ["O", "1a", 0.2005, 0.4022, 0.0517], ["O", "1a", 0.2347, 0.0792, 0.8842], ["O", "1a", 0.2588, 0.6492, 0.4557], ["O", "1a", 0.3234, 0.1468, 0.5339], ["O", "1a", 0.3805, 0.5928, 0.7354], ["O", "1a", 0.4004, 0.0526, 0.2064], ["O", "1a", 0.455, 0.2598, 0.6552], ["O", "1a", 0.5309, 0.3244, 0.1415], ["O", "1a", 0.555, 0.9061, 0.7005], ["O", "1a", 0.5893, 0.7329, 0.3823], ["O", "1a", 0.6378, 0.828, 0.0314], ["O", "1a", 0.6516, 0.451, 0.2605], ["O", "1a", 0.6998, 0.5539, 0.9066], ["O", "1a", 0.7332, 0.3809, 0.5918], ["O", "1a", 0.7566, 0.9616, 0.1375], ["O", "1a", 0.8278, 0.0286, 0.6381], ["O", "1a", 0.8835, 0.2338, 0.0784], ["O", "1a", 0.9061, 0.6969, 0.5525], ["O", "1a", 0.9615, 0.1341, 0.7581]], "relaxed_in": "r²SCAN+U (U = 1 eV on V)", "starting_structure": "a calculated one from the Materials Project"}, "values": {"mean_charges_e": {"Nb": 2.95, "V": 1.9, "P": 3.9, "O": -1.49}, "charges_of_unlike_sites_e": {"V1": 1.64, "V2": 2.07, "V3": 2.07, "V4": 1.62, "V5": 2.08, "O1": -1.5, "O2": -1.51, "O3": -1.48, "O4": -1.4, "O5": -1.5, "O6": -1.52, "O7": -1.47, "O8": -1.5, "O9": -1.52, "O10": -1.53, "O11": -1.52, "O12": -1.5, "O13": -1.5, "O14": -1.51, "O15": -1.51, "O16": -1.52, "O17": -1.52, "O18": -1.51, "O19": -1.52, "O20": -1.4, "O21": -1.51, "O22": -1.47, "O23": -1.52, "O24": -1.4}, "mean_basin_volumes_Å3": {"Nb": 9.0, "V": 9.5, "P": 2.8, "O": 15.2}}, "ground_state": {"method": "r²SCAN+U", "program": "our DFT code", "energy_above_hull_meV_per_atom": 20, "magnetic_order": "ferrimagnetic", "kind_of_order_is_decided_in_this_method": false}, "notes_on_the_results": {"notes": ["The remaining notes are on the crystal's structure and ground state.", "The crystal's structure is within 0.1 Å of space group R3.", "The crystal's relaxation began in space group R3 with 36 atoms in the primitive cell, and didn't keep that symmetry.", "The magnetic order is undecided, since the lowest states are too close to rank with confidence."]}, "run_times": {"this_property": ["Our DFT code, r²SCAN+U single point with Bader charges (36 atoms, 120 k-points, spin-polarised): 3.6 min on 16 vCPUs (AMD EPYC)."]}}